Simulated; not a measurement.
{"formula": "Ca2Pd2Ag", "space_group": "Immm", "property": "surface energy and work function", "of": {"face": "(0 0 1)", "termination": "Ca, with Pd2Ag at 1.70 Å beneath it as cut"}, "method": {"name": "r²SCAN on a slab", "program": "dft", "known_error": "In our r²SCAN tests, work functions were 0.2 eV too low on average and up to 0.7 (37 faces of 16 crystals), and five elements' mean surface energies within 21% of measurement; compounds' are untested."}, "notes": ["The surface stress is rough: in our test on one face of a metal, it went from 0.8 to 1.9 N/m with the mesh and the thickness.", "The cut breaks 15.4 Ca–Ag (3.36 Å) and 15.4 Ca–Pd (2.95 Å) bonds per nm², for the two new faces together.", "The slab is bare and stoichiometric. A learned potential (PET-OMat) chose its cut and starting positions, from which r²SCAN relaxed it. A reconstruction may have been missed, and no other thickness was tried."], "values": {"surface_energy_J_per_m2": 0.9, "work_function_eV": 2.24, "tensile_surface_stress_averaged_over_directions_N_per_m": 1.4, "outer_atoms_move_out_from_slab_middle_A": {"Ca": -0.19}}, "structure": {"cell": {"a": 4.475, "b": 5.787, "c": 8.421}, "sites": [["Ca", "4i", 0, 0, 0.2975], ["Pd", "4g", 0, 0.2689, 0], ["Ag", "2b", 0, 0.5, 0.5]], "relaxed_in": "r²SCAN", "starting_structure": "a calculated one from the Materials Project", "slab": {"atoms": 20, "thickness_A": 16.8, "surface_cell": {"a": 4.48, "b": 5.79, "gamma": 90.0}}}, "ground_state": {"method": "r²SCAN", "program": "dft", "energy_above_hull_meV_per_atom": 0, "magnetic_order": "none"}, "run_times": {"this_property": ["The learned potential PET-OMat, first guess at the structure, which DFT may not use (5 atoms): 8 s on 4 vCPUs (Intel Xeon).", "The learned potential PET-OMat, screening and relaxations of candidate slabs, 3 runs (at most 112 atoms): from 34 s (1 face) to 78 s (12 faces) on 16 vCPUs, summing to 2.5 min.", "r²SCAN relaxation in a fixed cell, 2 runs (cell with vacuum): 42 s (15 atoms, 81 k-points, 3 steps) and 96 s (20 atoms, 63 k-points, 4 steps) on 4 vCPUs (Intel Xeon).", "r²SCAN single point, 5 runs: from 45 s (15 atoms, 169 k-points, cell with vacuum) to 2.0 min (20 atoms, 130 k-points, cell with vacuum) on 4 vCPUs, summing to 6.2 min.", "r²SCAN relaxation in a fixed cell, 3 runs (cell with vacuum, 4 steps): from 25 s (20 atoms, 49 k-points) to 1.7 min (40 atoms, 28 k-points) on 16 vCPUs, summing to 3.0 min.", "r²SCAN single point, 4 runs: from 25 s (20 atoms, 100 k-points, cell with vacuum) to 64 s (40 atoms, 60 k-points, cell with vacuum) on 16 vCPUs (AMD EPYC), summing to 2.9 min.", "r²SCAN single point (5 atoms, 1,700 k-points): 44 s on 4 vCPUs (Intel Xeon).", "Together these used 2.9 vCPU-hours.", "These runs were for 5 cuts of its faces together."]}}